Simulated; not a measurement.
{"formula": "Sc2Ir3Si5", "space_group": "Ibam", "property": "Mössbauer parameters", "of": {"nucleus": "193Ir"}, "method": {"name": "r²SCAN", "program": "dft", "known_error": "These runs use's own PAW data, which differ from the ground state's."}, "notes": ["Spin–orbit coupling is left out, which can move the gradients at and beside Ir. In our tests it moved some heavy elements' by next to nothing, and Bi's in Bi₂Se₃ by over half."], "values": {"sites": {"Ir1": {"isomer_shift_mm_per_s": 0.04, "quadrupole_splitting_mm_per_s": 2.03, "Vzz_1e21_V_per_m2": 12.2, "asymmetry": 0.71, "Vzz_axis": "along c"}, "Ir2": {"isomer_shift_mm_per_s": 1.16, "quadrupole_splitting_mm_per_s": -1.63, "Vzz_1e21_V_per_m2": -10.3, "asymmetry": 0.41, "Vzz_axis": "at 50° to its shortest bond (to Si)"}}, "mean_isomer_shift_mm_per_s": 0.79}, "structure": {"cell": {"a": 9.933, "b": 11.097, "c": 5.707}, "sites": [["Sc", "8j", 0.224, 0.3676, 0], ["Ir", "4a", 0, 0, 0.25], ["Ir", "8j", 0.1176, 0.6395, 0], ["Si", "4b", 0.5, 0, 0.25], ["Si", "8g", 0, 0.2268, 0.25], ["Si", "8j", 0.1566, 0.1043, 0]], "relaxed_in": "r²SCAN", "starting_structure": "a guess, made by putting other elements into another crystal's structure, and relaxing or resizing it with learned potentials"}, "ground_state": {"method": "r²SCAN", "program": "dft", "energy_above_hull_meV_per_atom": 20, "magnetic_order": "none"}, "notes_on_the_results": {"notes": ["The parameters are for atoms at rest. Velocities are for the γ ray of 73 keV. The splitting has the sign of eQVzz, for the ground level's tabulated quadrupole moment Q of +751 mb (Stone, IAEA, INDC(NDS)-0833, 2021). A site's number counts its element's sites in the structure's order.", "By Löwdin's projections in the DFT code, Ir1's d orbitals hold 8.11 electrons, and dxy + dx²−y² − (dxz + dyz)/2 − dz² is +0.09, with z along the axis of Vzz; Ir2's d orbitals hold 8.17 electrons, and dxy + dx²−y² − (dxz + dyz)/2 − dz² is +0.06, with z along the axis of Vzz. These counts move charge from anions to cations, so they compare only between sites with like neighbours, and to about 0.03 electron. A positive imbalance makes Vzz more positive, but uneven p orbitals, which aren't counted, often outweigh it.", "The isomer shift is against Ir metal, from the density at the nucleus by a straight line that is fitted to the measured shifts of 7 sites. So few sites make the known error itself unsure, and five of them are complex ions, which we calculated in salts of our own choice."]}, "run_times": {"this_property": ["r²SCAN single point with electric field gradients (20 atoms, 576 k-points): 2.7 min on 4 vCPUs (Intel Xeon).", "r²SCAN single point with electric field gradients on a coarser k-mesh as a check (20 atoms, 320 k-points): 76 s on 4 vCPUs (Intel Xeon).", "r²SCAN single point (20 atoms, 320 k-points): 18 s on 16 vCPUs (AMD EPYC).", "Together these used 21 vCPU-minutes."]}}